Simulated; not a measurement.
{"formula": "NaSr3Be3(BO3)3F4", "space_group": "R3m", "property": "surface energy and band edges", "of": {"face": "(1 1 -2 3)", "terminations": ["F (out of BeO2F), with Sr (out of SrO2) at 0.45 Å, F (out of OF) at 0.69 Å, OF at 1.39 Å, NaSr at 1.94 Å, B (out of BO) at 2.21 Å, OF (out of BeO2F) at 2.39 Å and SrO2 at 2.91 Å beneath it as cut", "BeO (out of BeO2F), with O (out of BO) at 0.15 Å, B at 0.31 Å, BeO2F at 0.74 Å, SrBe at 1.35 Å, B at 1.46 Å, O (out of OF) at 1.73 Å, 2 O (out of SrO2) at 1.92 Å, BeO2 (out of BeO2F) at 2.48 Å and BO at 2.61 Å beneath it as cut"]}, "method": {"name": "r²SCAN on a slab", "program": "dft"}, "notes": ["The cut isn't flat, but goes round some atoms.", "The cut breaks 11.1 Sr–O (2.64 to 3.00 Å), 5.5 Sr–F (2.53 Å) and 2.8 Be–O (1.58 Å) bonds per nm², for the two new faces together.", "The slab's two sides differ, so its energy and stress are their means, and any pair of numbers is in the order of the terminations.", "The slab is bare and stoichiometric. A learned potential (PET-OMat) chose its cut.", "The remaining notes are on the crystal's structure and ground state.", "The gap in r²SCAN is typically 20 to 30% too narrow, by our tests."], "caution": "Some of these results are doubtful; see the notes after them.", "values": {"mean_surface_energy_J_per_m2": null, "ionisation_energy_eV": null, "electron_affinity_eV": null}, "structure": {"cell": {"a": 10.506, "c": 8.373}, "sites": [["Na", "3a", 0, 0, 0.0003], ["Sr", "9b", 0.1308, 0.8692, 0.6671], ["Be", "9b", 0.242, 0.758, 0.9687], ["B", "9b", 0.1556, 0.8444, 0.1921], ["O", "9b", 0.2297, 0.7703, 0.1554], ["O", "18c", 0.0059, 0.2413, 0.2095], ["F", "3a", 0, 0, 0.2788], ["F", "9b", 0.2397, 0.7603, 0.4977]], "relaxed_in": "r²SCAN", "starting_structure": "a measured one from the Crystallography Open Database", "slab": {"atoms": 184, "thickness_A": 19.7, "surface_cell": {"a": 6.68, "b": 16.29, "gamma": 84.4}}}, "ground_state": {"method": "r²SCAN", "program": "dft", "energy_above_hull_meV_per_atom": 44, "magnetic_order": "none"}, "notes_on_the_results": {"notes": ["As cut, the slab has an electric field inside, from a polar cut or from charge that passes between its sides, and it wasn't relaxed. Another termination of this face needn't have one. Such a field tilts a slab's levels, and makes its energy depend on its thickness. So its figures are unreliable, and none is given as a value."], "on_the_method": {"known_error": "None applies, since it gives no value."}}, "run_times": {"this_property": ["The learned potential PET-OMat, first guess at the structure, which DFT may not use (23 atoms): 10 s on 4 vCPUs (AMD EPYC).", "The learned potential PET-OMat, screening and relaxations of candidate slabs, 5 runs (at most 128 atoms): from 2.2 min (1 face) to 13 min (12 faces) on 16 vCPUs, summing to 27 min.", "r²SCAN single point, 18 runs: from 17 s (46 atoms, 9 k-points, cell with vacuum) to 16 min (184 atoms, 36 k-points, cell with vacuum) on 16 vCPUs, summing to 62 min.", "r²SCAN single point, 5 runs (23 atoms): from 15 s (36 k-points) to 27 s (60 k-points) on 4 vCPUs (AMD EPYC), summing to 1.7 min.", "r²SCAN relaxation in a fixed cell (46 atoms, 6 k-points, cell with vacuum, 7 steps): 25 s on 16 vCPUs (AMD EPYC).", "r²SCAN single point with band energies (23 atoms, 3×3×3 k-mesh, bands at 1 k-point): 10 s on 4 vCPUs (AMD EPYC).", "HSE06 single point with band energies (23 atoms, 3×3×3 k-mesh, bands at 1 k-point): 16 s on 16 vCPUs (AMD EPYC).", "Together these used 24 vCPU-hours.", "These runs were for 8 cuts of its faces together."]}}